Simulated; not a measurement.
{"formula": "FrIrF6", "space_group": "C2/m", "property": "magnetic ground state among collinear orders", "method": {"name": "r²SCAN", "program": "dft", "known_error": "On insulators without a U in our tests, it told rightly whether a magnet has a net moment or is an antiferromagnet in 124 of 135, missed measured ordered moments by 0.4 μB on average, and gave an order to 9 of 22 that really have none."}, "notes": ["The moments are spins alone, and a site's is that within a sphere whose radius is about 0.4 of its atom's shortest bond. That holds only a third to three quarters of a 4d or 5d ion's spin.", "A label such as F2 counts that element's sites, in the structure's order.", "The values with spin–orbit coupling rest on a further run, with no atom moved and the spins started along c. All the others leave it out.", "Nearly all the compounds of Fr from which the hull is built are copies of like elements' compounds, so a missing competing phase is likelier than usual.", "The magnetic orders were compared without spin–orbit coupling, which is strong on Ir, and can change which is lowest."], "caution": "Some of these results are doubtful; see the notes after them.", "values": {"magnetic_order": "antiferromagnetic", "kind_of_order_is_decided_in_this_method": true, "net_moment_μB_per_formula_unit": 0.0, "site_moments_μB": {"Ir": [0.91, -0.91], "F2": [0.11, -0.11], "F1": [0.07, -0.07]}, "with_spin_orbit": {"sizes_of_spin_moments_μB": {"Ir": 0.8}}, "without_it_on_the_same_k_points": {"sizes_of_spin_moments_μB": {"Ir": 0.91}}, "list_of_orders_from_another_structure_or_filling": [{"order": "the ground state's order (spins opposed in all of the Ir–Ir pairs at 5.67 Å, half at 5.92 Å and half at 6.21 Å)", "energy_meV_per_magnetic_atom": -1.1}, {"order": "spins opposed in none of the Ir–Ir pairs at 5.67 Å, none at 5.92 Å and all at 6.21 Å", "energy_meV_per_magnetic_atom": 0.0}, {"order": "parallel spins", "energy_meV_per_magnetic_atom": 0}, {"order": "spins opposed in none of the Ir–Ir pairs at 5.67 Å, all at 5.92 Å and none at 6.21 Å", "energy_meV_per_magnetic_atom": 0.2}]}, "structure": {"cell": {"a": 10.388, "b": 5.666, "c": 6.453, "beta": 124.61}, "sites": [["Fr", "2a", 0, 0, 0], ["Ir", "2d", 0, 0.5, 0.5], ["F", "4i", 0.4113, 0, 0.6903], ["F", "8j", 0.1453, 0.2694, 0.7163]], "relaxed_in": "r²SCAN", "starting_structure": "a guess, made by putting other elements into another crystal's structure, with its cell estimated from like compounds, by learned potentials and a fit to DFT's volumes"}, "ground_state": {"method": "r²SCAN", "program": "dft", "energy_above_hull_meV_per_atom": 0}, "notes_on_the_results": {"notes": ["By their coarse meshes of k-points, the list's energies can be several meV off.", "The runs in the list of orders had another structure, spin state or filling of the orbitals than the ground state, so their energies don't measure the coupling of its spins.", "The crystal's relaxation began in space group R-3m with 8 atoms in the primitive cell, and didn't keep that symmetry.", "Spins are opposed in all of the Ir–Ir pairs at 5.67 Å and in half at 5.92 Å. The spins form alternating (1 1 −1) layers, 4.3 Å apart.", "This is the lowest state found from 13 collinear starts. The list's distances and energies, per Ir, are from rougher runs with fewer k-points, on one structure close to the final one. With the two compared states relaxed and with the full k-points, this state lies 1.1 meV per Ir below parallel spins. The list leaves out further states, from +0.5 up.", "The starting structure's symmetry leaves electrons in a partly filled degenerate level, so strains that split it were tried too, and led to this state.", "Parallel spins gain 95 meV per Ir on leaving the crystal's symmetry, under which the electrons share a degenerate level's orbitals equally. That comes from filling some of those orbitals rather than others, together with the distortion, and mostly from the filling if the atoms hardly move. The comparison of the orders allows for it.", "Without a U, the gap in r²SCAN of a compound with moments on an open d shell can be several times too narrow.", "By the formula's charges, its Ir has four 5d electrons, and in an octahedron spin–orbit coupling usually leaves such an ion with no moment (J = 0). So the real crystal may well have no moments on Ir, and no order of them. In our tests K₂OsBr₆ and Ba₂YIrO₆ kept their moments even with the coupling, though both are really non-magnetic (Warzanowski et al., doi:10.1103/PhysRevB.108.125120, 2023; and Hammerath et al., arXiv:1707.06027, 2017)."]}}